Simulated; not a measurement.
{"formula": "Mg2ZnGa2", "space_group": "Amm2", "property": "Bader charges", "method": {"name": "r²SCAN, with Bader's analysis of the density", "program": "our DFT code", "known_error": "In our tests on over 100 crystals, our DFT code's and VASP's mean charges of an element differed by 0.01 e in the median, and by about 0.3 e at most, in perchlorates, where our DFT code's match a calculation with all the electrons."}, "notes": ["Sites are numbered by element in the order of the structure's list, and are given only where an element's atoms differ by 0.05 e or more.", "A Bader charge is not an oxidation state: in a salt it's usually smaller, and in an alloy it also counts how the atoms share the space.", "Our own script averages the atoms' charges, and gives any maximum of the density on a bond between two like atoms of a non-metal or metalloid to those atoms.", "Electrons between the atoms, as in an electride, count as an atom's unless the density has a maximum there."], "values": {"mean_charges_e": {"Mg": 1.54, "Zn": -0.77, "Ga": -1.16}, "charges_of_unlike_sites_e": {"Ga1": -1.3, "Ga2": -1.01}, "mean_basin_volumes_Å3": {"Mg": 6.7, "Zn": 21.6, "Ga": 27.1}}, "structure": {"cell": {"a": 3.146, "b": 4.215, "c": 13.464}, "sites": [["Mg", "2a", 0, 0, 0], ["Mg", "2a", 0, 0, 0.2252], ["Zn", "2b", 0.5, 0, 0.4145], ["Ga", "2b", 0.5, 0, 0.6101], ["Ga", "2b", 0.5, 0, 0.8121]], "relaxed_in": "r²SCAN", "starting_structure": "a calculated one from the Alexandria database"}, "ground_state": {"method": "r²SCAN", "program": "our DFT code", "energy_above_hull_meV_per_atom": 63, "magnetic_order": "none"}, "run_times": {"this_property": ["Our DFT code, r²SCAN single point with Bader charges (5 atoms, 1,008 k-points): 28 s on 4 vCPUs (AMD EPYC)."]}}